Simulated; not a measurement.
{"compound": "Ti(C11H13N3)(NMe2)2", "formula": "C15H25N5Ti", "g_per_mol": 323.3, "ligands_with_charges_guessed_from_their_bond_lengths": {"C11H13N3": "CN(Cc1ccc[n-]1)Cc1ccc[n-]1, bound by 3 N", "NMe2": "C[N-]C, bound by 1 N"}, "crystal": "The start is a measured structure (at 293 K, Shannon A. Harris et al., 2001, doi:10.1021/ic001238r; COD 4319560). As it's used here, it's in P2_12_12_1 and is made of molecules, with 4 C15H25N5Ti in a primitive cell.", "method": "Plane-wave PAW DFT in VASP 6.6.1, at 520 eV, without spin–orbit coupling. rev-vdW-DF2 relaxed the crystal, with its cell and in its starting symmetry unless a mode at Γ proved clearly unstable, and the free molecule. r²SCAN-D4, r²SCAN+rVV10 and, in all but the dearest crystals, PBE0-D4 are single points on those structures. The compound is taken to stay this crystal and to evaporate whole: melting, other crystal forms, the loss of a ligand and decomposition weren't calculated, so a value doesn't show that it can be sublimed. Each molecule is in a cube that keeps it over 9 Å from its images, with a dipole correction. The crystal's k-mesh is 2×2×1 for its energies, in a primitive cell of 9.8×11.5×15.0 Å, and repeats over at least 10.5 Å for its relaxation. PBE0's exact exchange is cut off at 7 Å in both phases. No larger or smaller molecule was tried in the vapour. Its vibrations weren't calculated, so it has no vapour pressure, and the crystal's stability is untested.", "known_errors": ["In a check against measurements, rev-vdW-DF2 met our marks for enthalpies and temperatures, but missed our mark for changes between like compounds. They're mostly halides, carbonyls, cyclopentadienyls and β-diketonates, with no amide or alkoxide. Some vibrations, single points and gases' shapes were redone after its first scores.", "On 69 measured crystals the enthalpy's mean error was 13% in rev-vdW-DF2, 13% in r²SCAN-D4, 19% in r²SCAN+rVV10 and 11% in PBE0-D4, with biases of +8%, +3%, +17% and +3%. Part of that is the measurements', as two of one compound differ by 13% on average, in the 39 that have several. In rev-vdW-DF2 the change between 92 like pairs was off by 14 kJ/mol (81% of its mean size), with the right sign in 40 of the 53 changes of 10 kJ/mol or more.", "On 29, the kelvins at which a measured pressure is reached were off by 8%, 12%, 8% and 12%, in that order of methods, and the pressures by a mean 1.0, 1.6, 1.0 and 1.7 powers of ten. For the 16 metal-organics, hypothetical packings included, log10 of the calculated pressure over the measured one averaged +1.2, +1.9, +0.1 and +2.4, and 9 M(acac)3's entropies of sublimation were 12 to 20% too high, which r²SCAN+rVV10's high enthalpies offset.", "Hypothetical packings were off by 24% in 25 enthalpies and 15% in 6 temperatures, in rev-vdW-DF2. The worst temperature, ZrBr4's, was off by -44%.", "A second DFT program, our DFT code, repeated 44 early crystals' static energies on the same structures. It differed by a mean 1.5% in r²SCAN+rVV10, but was always lower in rev-vdW-DF2: by 4 to 7% for compounds with carbon, and by up to 18% for halides.", "In small crystals, 680 eV (six tested) or finer grids (five) moved the static energies by 0.6% at most. Another 3 Å on the least vacuum and the mesh's least repeat (eleven) moved them by up to 0.3%, or 2% in SbI3. A larger cell for the vibrations moved six crystals' entropies by up to 1.6%, and their lowest optical modes by up to 7%, but in 39 whose first cell had forces of over 0.04 eV/Å it moved the entropy by up to 6%, and in 17 of those a low mode by 10 to 58%. ", "For a random 30 early molecules of over 35 atoms, a longer search of the gas's shapes, from another seed, gained at most 0.6 kJ/mol (0.3% of the static energy). "], "spin": {"net_unpaired_electrons": "0", "about": "No other spin of the crystal's own molecule was calculated."}, "sublimation": [{"change": "Ti(C11H13N3)(NMe2)2, crystal → Ti(C11H13N3)(NMe2)2, gas", "static_energy_kJ_per_mol": {"rev-vdW-DF2": 121.4, "r²SCAN-D4": 115.9, "r²SCAN+rVV10": 130.2, "PBE0-D4": 109.3, "range": "20.9 kJ/mol, 18% of their mean size"}, "enthalpy_at_298_K_kJ_per_mol_guessed_as_2RT_less": {"rev-vdW-DF2": 116.5, "r²SCAN-D4": 110.9, "r²SCAN+rVV10": 125.2, "PBE0-D4": 104.4, "range": "20.8 kJ/mol, 18% of their mean size"}}], "parts_of_the_first_static_energy_kJ_per_mol": {"parting_the_rigid_molecules_in_rev-vdW-DF2": 125.5, "their_relaxing_in_the_gas_in_rev-vdW-DF2": -4.1, "the_D4_term_of_r²SCAN-D4": 71.5, "the_D4_term_of_PBE0-D4": 112.4}, "in_rev-vdW-DF2": {"mean_bonds_Å": {"measured": {"Ti–N": 2.019}, "relaxed_crystal": {"Ti–N": 2.04}, "gas": {"Ti–N": 2.041}}, "crystal": {"density_g_per_cm3": 1.268, "short_contacts_between_molecules_Å": {"C···H": 2.72, "H···H": 2.2, "C···C": 3.36}, "space_group": "P2_12_12_1", "hall_symbol": "P 2ac 2ab", "cell_Å_and_degrees": [9.758, 11.54, 15.039, 90.0, 90.0, 90.0], "fractional_sites": "Ti 0.2018 0.5071 0.7917; N 0.2266 0.6609 0.8553; N 0.2625 0.3574 0.8512; N 0.0112 0.4853 0.8169; N 0.1999 0.5126 0.6666; N 0.4396 0.5257 0.8058; C 0.2110 0.8144 0.9485; C 0.2935 0.1750 0.9028; C 0.3521 0.7987 0.9258; C 0.4165 0.2394 0.9187; C 0.1379 0.7291 0.9045; C 0.2022 0.2497 0.8617; C 0.3579 0.7048 0.8687; C 0.3933 0.3500 0.8867; C 0.9636 0.4678 0.9074; C 0.8978 0.4806 0.7545; C 0.1842 0.6183 0.6154; C 0.2032 0.4076 0.6134; C 0.5086 0.4746 0.7279; C 0.4714 0.6508 0.8167; C 0.4752 0.4588 0.8872; H 0.1684 0.8806 0.9922; H 0.2753 0.0841 0.9183; H 0.4390 0.8502 0.9480; H 0.5099 0.2096 0.9512; H 0.0285 0.7111 0.9050; H 0.0987 0.2340 0.8376; H 0.8862 0.5339 0.9261; H 0.0491 0.4732 0.9552; H 0.9147 0.3817 0.9152; H 0.8221 0.5499 0.7690; H 0.8434 0.3962 0.7585; H 0.9335 0.4917 0.6858; H 0.2650 0.6267 0.5638; H 0.1899 0.6949 0.6591; H 0.0844 0.6205 0.5802; H 0.2896 0.4080 0.5654; H 0.1074 0.3968 0.5746; H 0.2146 0.3305 0.6563; H 0.6211 0.4762 0.7355; H 0.4805 0.5232 0.6679; H 0.4755 0.3841 0.7206; H 0.5726 0.6639 0.8487; H 0.4788 0.6880 0.7490; H 0.4483 0.5144 0.9446; H 0.5870 0.4416 0.8904"}, "gas": {"Ti(C11H13N3)(NMe2)2": {"search": "The learned potential OrbMol-v2 relaxed 24 shaken starts, with any groups turned, and no other isomer tried. DFT relaxed the shape that it has in the crystal's start, and the potential's lowest. They ended within 0.3 kJ/mol.", "ligand_atoms_at_bonding_distance": "Ti has 5 N", "dipole_D": 3.34, "structure_Å": "Ti -0.119 0.117 -0.578; N -1.572 0.665 0.709; N 1.151 -1.410 -0.188; N -1.213 -0.884 -1.786; N 0.512 1.533 -1.661; N 1.042 0.764 1.373; C -3.479 0.905 1.903; C 2.547 -3.187 -0.177; C -2.398 1.418 2.684; C 2.553 -2.607 1.129; C -2.942 0.454 0.714; C 1.680 -2.436 -0.950; C -1.254 1.259 1.928; C 1.688 -1.531 1.086; C -1.783 -2.142 -1.329; C -1.572 -0.595 -3.161; C 1.687 1.379 -2.499; C -0.112 2.841 -1.750; C 2.353 1.373 1.092; C 0.158 1.690 2.123; C 1.226 -0.530 2.088; H -4.527 0.863 2.190; H 3.117 -4.052 -0.507; H -2.460 1.861 3.676; H 3.122 -2.946 1.993; H -3.428 -0.022 -0.133; H 1.397 -2.554 -1.994; H -2.888 -2.134 -1.409; H -1.519 -2.336 -0.278; H -1.409 -2.992 -1.933; H -2.672 -0.519 -3.280; H -1.229 -1.400 -3.843; H -1.122 0.353 -3.486; H 1.440 1.536 -3.568; H 2.111 0.368 -2.390; H 2.476 2.110 -2.230; H 0.591 3.645 -1.449; H -0.996 2.891 -1.098; H -0.435 3.060 -2.788; H 2.874 1.639 2.033; H 2.216 2.279 0.487; H 2.974 0.656 0.537; H 0.437 1.736 3.194; H 0.330 2.699 1.702; H 0.242 -0.794 2.519; H 1.941 -0.419 2.927"}}}, "run_times": ["r²SCAN single point on a molecule, to choose its spin, in VASP (46 atoms): 84 s on 16 vCPUs (AMD EPYC).", "rev-vdW-DF2 relaxation of a crystal and its cell in VASP (184 atoms): 2,447 s on 16 vCPUs (AMD EPYC).", "single points on a crystal, up to r²SCAN+rVV10, in VASP (184 atoms): 523 s on 16 vCPUs (AMD EPYC).", "single points on a crystal, up to PBE0, in VASP (184 atoms): 3,655 s on 16 vCPUs (Intel Xeon).", "rev-vdW-DF2 single point on a molecule in its crystal's shape, in VASP (46 atoms): 183 s on 16 vCPUs (AMD EPYC).", "a search of a molecule's shapes, with the learned potential OrbMol-v2 (46 atoms): 97 s on 8 vCPUs (Intel Xeon).", "rev-vdW-DF2 relaxation of a molecule in VASP, 2 runs (46 atoms): 796 to 1,386 s each on 16 vCPUs (AMD EPYC).", "single points on a molecule, up to r²SCAN+rVV10, in VASP (46 atoms): 517 s on 16 vCPUs (AMD EPYC).", "single points on a molecule, up to PBE0, in VASP (46 atoms): 235 s on 16 vCPUs (AMD EPYC)."]}